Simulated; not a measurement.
{"formula": "Ca2CuIrO6", "space_group": "C2/m", "property": "magnetic ordering temperature, exchange couplings and magnons", "method": {"name": "r²SCAN linear response, with a classical Monte Carlo", "program": "The DFT code and UppASD 6.0.2"}, "notes": ["These values belong to the calculated collinear order, which may well not be the real one, and another order would have others.", "The spins are turned slightly, with all the electrons free to relax, and the energy is mapped on E = −Σ J e·e over pairs of unit vectors, so a positive J favours parallel spins.", "The response leaves out the U with which the crystal was relaxed.", "The model leaves out anisotropy, which can hold a collinear order against a small gain.", "The Curie–Weiss temperature is much rougher than an ordering temperature, and can have the wrong sign where couplings compete.", "A coupling's neighbours are the number of such pairs that an atom of its first site has, on average.", "An element's sites are numbered as they come in the structure.", "The values leave out spin–orbit coupling.", "The remaining notes are on the crystal's structure and ground state.", "With spin–orbit coupling a gap in r²SCAN+U is usually too narrow, so it needn't be nearer the real one than the gap without.", "The magnetic orders were compared without spin–orbit coupling, which is strong on Ir, and can change which is lowest.", "r²SCAN+U can choose the wrong magnetic order, or give one to a crystal that really has none.", "Where Cu is beyond divalent, the gap and the moments can be false: r²SCAN with a U gave both to LaCuO₃, whose films are paramagnetic metals (Wang et al., arXiv:2504.07369, 2025)."], "caution": "Some of these results are doubtful; see the notes after them.", "values": {"neel_temperature_K": null, "mean_field_temperature_K": null, "curie_weiss_temperature_K": -144, "model_keeps_the_order": false, "magnon_bandwidth_meV": null, "mean_spins_with_what_they_induce_μB": {"Cu": 0.86, "Ir": 2.76}, "chief_couplings": [{"pair": "Cu–Ir", "distance_Å": 3.75, "neighbours": 2, "spins": "opposed", "J_meV": -12.8}, {"pair": "Cu–Ir", "distance_Å": 3.75, "neighbours": 2, "spins": "parallel", "J_meV": -4.4}, {"pair": "Cu–Ir", "distance_Å": 4.19, "neighbours": 2, "spins": "half opposed", "J_meV": 4.0}, {"pair": "Cu–Cu", "distance_Å": 5.3, "neighbours": 2, "spins": "parallel", "J_meV": -1.6}, {"pair": "Cu–Cu", "distance_Å": 7.5, "neighbours": 4, "spins": "opposed", "J_meV": -1.7}, {"pair": "Ir–Ir", "distance_Å": 5.31, "neighbours": 2, "spins": "opposed", "J_meV": -8.4}, {"pair": "Ir–Ir", "distance_Å": 5.68, "neighbours": 4, "spins": "half opposed", "J_meV": -1.9}]}, "structure": {"cell": {"a": 9.795, "b": 5.315, "c": 5.299, "beta": 121.13}, "sites": [["Ca", "4i", 0.2465, 0, 0.7196], ["Cu", "2a", 0, 0, 0], ["Ir", "2d", 0, 0.5, 0.5], ["O", "4i", 0.2847, 0, 0.1809], ["O", "8j", 0.0624, 0.2478, 0.3136]], "relaxed_in": "r²SCAN+U (U = 3 eV on Cu)", "starting_structure": "a calculated one from the Alexandria database"}, "ground_state": {"method": "r²SCAN+U", "program": "dft", "energy_above_hull_meV_per_atom": null, "magnetic_order": "antiferromagnetic"}, "notes_on_the_results": {"notes": ["In this calculation it is an insulator. The moments on O1 (0.30 μB) and O2 (0.20 μB) count as induced, and not as spins. Induced moments are by Hirshfeld's partitioning.", "All of one atom's couplings add up to: Cu +19.5, Ir +33.9 meV. In such a sum each counts as positive where it favours this order. The model fades them out between 7 and 14 Å, and each sum is of the faded ones, though the chief couplings are given whole. Pairs that the crystal's symmetry relates have different couplings in this order, which no Heisenberg model on a rigid lattice would give. The couplings are therefore averaged, and then add up to: Cu +3.06, Ir +16.8 meV. In the model, parallel spins lie 27 meV per spin above this order, with the structure held.", "Cooled in UppASD, the model ends in another collinear order, 13 meV per spin below this order. That gain is 72.1% of the cooled state's energy. In that state the Cu–Ir pairs at 3.75 Å that are parallel in this order have a mean cosine of −1.00, and the Ir–Ir pairs at 5.31 Å that are opposed in this order have a mean cosine of +1.00. That is for the averaged couplings. With those that were calculated, a small turn lowers this order's energy markedly, so a canted state or another order may lie lower.", "In a classical Monte Carlo (UppASD) the cooled state orders at 81 K, against 138 K in mean field. Since that state isn't the collinear order that was calculated, neither of its temperatures is given as a value. Couplings from small turns may not hold so far from the calculated order, so they suggest only that turning some spins would lower it.", "The response is on a k-mesh of 140 points, with a smearing of 0.05 eV.", "With the same couplings, quantum spins that all had one S would have mean-field and Curie–Weiss temperatures (S + 1)/S times as large as these classical ones. But the model's moments differ in size, and if the real spins do too, no such factor holds.", "On Cu, r²SCAN's magnons are probably too high, as Sr₂CuO₂Cl₂'s are by nearly half.", "The remaining notes are on the crystal's structure and ground state.", "The energy above the hull isn't given, since it didn't pass our checks.", "In rougher runs, whose k-points may differ, another magnetic order lies only 2.9 meV per Cu or Ir atom above the one that is given, and has a gap in r²SCAN+U that is about 0.3 eV narrower.", "In its magnetic order, a distortion shifts atoms by up to 0.02 Å, which is averaged out in the structure that is given.", "The crystal has moments on Ir, which has no U, and in our tests on such compounds the gap in r²SCAN+U was typically a third of HSE06's."]}, "run_times": {"this_property": ["r²SCAN single point (20 atoms, 75 k-points, spin-polarised, light settings): 41 s on 16 vCPUs (Intel Xeon).", "r²SCAN single point with exchange couplings (20 atoms, 140 k-points, spin-polarised): 19 min on 16 vCPUs (Intel Xeon).", "UppASD, classical Heisenberg Monte Carlo temperature scan with the model's ground state (4 spins and 380 couplings per cell, supercells of some thousands of spins): 2.8 min on 2 vCPUs (AMD EPYC).", "Together these used 5.4 vCPU-hours."]}}